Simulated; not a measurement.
{"formula": "Rb2Tb2ZrS6", "space_group": "C2/m", "property": "band gap", "method": {"name": "HSE06, without phonons or spin–orbit coupling", "program": "our DFT code", "known_error": "In our tests on six semiconductors with 4f electrons in the core, HSE06's gap was narrower than the measured one, mostly an edge of absorption, by 0.35 eV on average and by up to 0.6."}, "notes": ["Real 4f levels can lie within the gap, and absorb light below it.", "Coordinates of k are in the reciprocal axes of the conventional cell.", "The remaining notes are on the crystal's structure and ground state.", "Tb is calculated as trivalent, with its 4f electrons held in the core, so their moment and levels are left out. Its PAW file is pslibrary's, regenerated with an added f projector that was set by agreement with VASP."], "values": {"band_gap_eV": 2.8, "gap_type": "indirect", "valence_top_at": "Γ", "conduction_bottom_at": "zone-boundary point k = (0, 1, 0)", "least_direct_gap_eV": 3.11, "least_direct_gap_at": "zone-boundary point k = (0, 1, 0)"}, "structure": {"cell": {"a": 6.813, "b": 11.721, "c": 8.09, "beta": 106.73}, "sites": [["Rb", "4g", 0, 0.1705, 0], ["Tb", "4h", 0, 0.3336, 0.5], ["Zr", "2c", 0, 0, 0.5], ["S", "4i", 0.2506, 0, 0.3123], ["S", "8j", 0.2231, 0.1581, 0.6886]], "relaxed_in": "r²SCAN+rVV10", "starting_structure": "a calculated one from the Alexandria database"}, "ground_state": {"method": "r²SCAN+rVV10", "program": "our DFT code", "energy_above_hull_meV_per_atom": 0, "band_gap_eV": 2.21, "magnetic_order_without_4f_moments": "none"}, "run_times": {"this_property": ["Our DFT code, HSE06 single point with band energies (11 atoms, 30 k-points, bands at 4 k-points): 3.2 min on 16 vCPUs (Intel Xeon)."]}}